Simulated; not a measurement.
{"formula": "Hf2ON2", "space_group": "P2_1/m", "property": "Bader charges", "method": {"name": "r²SCAN, with Bader's analysis of the density", "program": "our DFT code", "known_error": "In our tests on over 100 crystals, our DFT code's and VASP's mean charges of an element differed by 0.01 e in the median, and by about 0.3 e at most, in perchlorates, where our DFT code's match a calculation with all the electrons."}, "notes": ["Sites are numbered by element in the order of the structure's list, and are given only where an element's atoms differ by 0.05 e or more.", "A Bader charge is not an oxidation state: in a salt it's usually smaller, and in an alloy it also counts how the atoms share the space.", "Our own script averages the atoms' charges, and gives any maximum of the density on a bond between two like atoms of a non-metal or metalloid to those atoms.", "The values leave out spin–orbit coupling.", "The remaining notes are on the crystal's structure and ground state.", "The gap in r²SCAN is typically 20 to 30% too narrow, by our tests."], "structure": {"cell": {"a": 4.255, "b": 3.427, "c": 8.664, "beta": 100.37}, "sites": [["Hf", "2e", 0.122, 0.25, 0.1706], ["Hf", "2e", 0.2896, 0.25, 0.6067], ["O", "2e", 0.8151, 0.25, 0.9378], ["N", "2e", 0.6679, 0.25, 0.2508], ["N", "2e", 0.7846, 0.25, 0.5963]], "relaxed_in": "r²SCAN", "starting_structure": "a calculated one from the Materials Project"}, "values": {"mean_charges_e": {"Hf": 2.48, "O": -1.31, "N": -1.83}, "charges_of_unlike_sites_e": {"Hf1": 2.57, "Hf2": 2.39, "N1": -1.77, "N2": -1.88}, "mean_basin_volumes_Å3": {"Hf": 10.5, "O": 13.1, "N": 14.0}}, "ground_state": {"method": "r²SCAN", "program": "our DFT code", "energy_above_hull_meV_per_atom": 105, "magnetic_order": "none"}, "notes_on_the_results": {"notes": ["The remaining notes are on the crystal's structure and ground state.", "The crystal lies 105 meV per atom above another structure of this formula, one from the Materials Project in space group P1."]}, "run_times": {"this_property": ["Our DFT code, r²SCAN single point with Bader charges (10 atoms, 324 k-points): 38 s on 4 vCPUs (Intel Xeon)."]}}